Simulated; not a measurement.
{"material": "Ag(111) on HfO₂(001) (tetragonal zirconia structure)", "family": "metal films on oxides and halides", "design": {"metal": "Ag(111)", "substrate": "t-HfO2(001)"}, "interface": "Ag(111) on HfO₂(001) (tetragonal zirconia structure)", "metal_structure": "fcc", "model": "A clean film on a clean face, at 0 K. It is strained to a common cell with at least six of its atoms to a layer, and never to a smaller one or a multiple of that, even where the two lattices match, so it usually meets the face at many different sites. The work of adhesion is the work to part them, or twice the metal's surface energy if that is less. The contact angle follows from it by the Young–Dupré equation.", "method": "r²SCAN+rVV10 with PAW at 450 eV, in the DFT code. The learned potential PET-MAD searched for the face's reconstruction and the film's placing, and DFT relaxed the lowest that it found, with the ceramic's lower half held and the film's outer layers rigid. There is no dipole correction. Each material's crystal and surface energy, and an insulator's band edges, were calculated once beforehand, and aren't among this design's timed runs.", "check_against_measurements": {"summary": "The work of adhesion was compared with published wetting, mostly read at second hand (Harding 1970, Ogino 1973, Li 1992, Gladkikh 2015, and others). Nearly all is of liquid drops, whose works were divided by 0.78, the median ratio of the liquids' measured tensions to the calculated surface energies. On 46 pairs, changes were 0.73 J/m² off, against 0.84 for predicting none, but changes of substrate alone were no better than predicting none, and Fe, Co and Ni on silica came out about 1 J/m² too low. So the least change is supported only for a change of metal. A single contact angle, fitted to all pairs, does better, at 0.60. Pairs that reacted in the laboratory were left out, though some are allowed here, such as Ti on MgO. The angle was not scored, and the height and the barrier are unchecked. Three pairs that were found later, on Y₂O₃ and BaTiO₃, were missed by 0.4 to 0.6 J/m², and leave those figures nearly as they are. Only 16 of the listed crystals were compared, so the rest are unchecked, as are films of Sb, Bi and compounds.", "properties": {"work of adhesion": {"bar": "missed, with an error in a change of 0.73 J/m² where at most 0.45 was allowed, and 73% of signs right where 80% were needed", "least_change_taken_as_resolved": "0.8 J/m²"}}, "failed": {"a work of adhesion's change between two substrates": "an error in a change of 0.68 J/m², against a bar of 0.45 and 0.60 for predicting no change"}}, "work_of_adhesion_J_per_m2": 0.63, "work_to_part_J_per_m2": 0.63, "work_to_part_before_sides_relax_J_per_m2": 0.64, "work_to_part_by_PET_MAD_J_per_m2": 0.43, "given_back_as_sides_relax_J_per_m2": {"film": 0.0, "ceramic": 0.01}, "contact_angle_degrees": 119, "metal_surface_energy_J_per_m2": 1.24, "ceramic_surface_energy_mean_of_both_faces_J_per_m2": 1.74, "first_layer_above_highest_ceramic_atom_angstrom": 2.41, "first_layer_to_nearest_ceramic_atom": {"Ag–O": {"least_angstrom": 2.43, "mean_angstrom": 2.82, "film_atoms": 9, "film_atoms_near_the_least": 5, "near_means_within_angstrom": 0.35}, "Ag–Hf": {"least_angstrom": 3.57, "mean_angstrom": 3.65, "film_atoms": 9, "film_atoms_near_the_least": 9, "near_means_within_angstrom": 0.35}}, "in_the_top_angstrom_of_a_cell_of_the_bare_face": "1 O and 1 Hf", "area_angstrom2": 63.7, "film_principal_strains": [0.0111, -0.0271], "angle_as_laid_between_film_shortest_in_plane_bond_and_face_shortest_repeat_degrees": 15.9, "k_mesh": [5, 2, 1], "electron_barrier_with_HSE06_edges_eV": 1.5, "ceramic_HSE06_gap_on_its_mesh_eV": 6.36, "barrier_range_over_the_middle_atoms_eV": 0.29, "barrier_definition": "The bulk's HSE06 conduction edge, lined up on the electrostatic potential at the slab's middle atoms, less the slab's r²SCAN+rVV10 Fermi level. The range is the span of those atoms' line-ups. That span is between single sites of a thin, relaxed slab, and isn't the mean's error. In 173 test designs the innermost atoms alone moved the mean by at most about 0.25 eV.", "bulk_HSE06_and_r2SCAN_edges_seconds_on_16_CPUs": 11, "structure_relaxed_by_PET_MAD": {"cell_angstrom": [[3.569, 3.569, 0.0], [-7.137, 10.706, 0.0], [0.0, 0.0, 30.351]], "elements": ["O", "O", "O", "O", "O", "Hf", "Hf", "Hf", "Hf", "Hf", "O", "O", "O", "O", "O", "O", "O", "O", "O", "O", "Hf", "Hf", "Hf", "Hf", "Hf", "O", "O", "O", "O", "O", "O", "O", "O", "O", "O", "Hf", "Hf", "Hf", "Hf", "Hf", "O", "O", "O", "O", "O", "O", "O", "O", "O", "O", "Hf", "Hf", "Hf", "Hf", "Hf", "O", "O", "O", "O", "O", "Ag", "Ag", "Ag", "Ag", "Ag", "Ag", "Ag", "Ag", "Ag", "Ag", "Ag", "Ag", "Ag", "Ag", "Ag", "Ag", "Ag", "Ag", "Ag", "Ag", "Ag", "Ag", "Ag", "Ag", "Ag", "Ag", "Ag", "Ag", "Ag", "Ag", "Ag", "Ag", "Ag", "Ag", "Ag", "Ag"], "positions_angstrom": [[-1.844, 7.14, 5.5], [-1.844, 10.708, 5.5], [-5.413, 10.708, 5.5], [1.724, 3.571, 5.5], [-1.844, 3.571, 5.5], [-3.631, 7.139, 6.44], [-3.631, 10.708, 6.44], [3.506, 3.571, 6.44], [-0.062, 3.571, 6.44], [-0.062, 7.139, 6.44], [-3.628, 8.924, 7.374], [-3.628, 12.492, 7.374], [-0.059, 1.786, 7.374], [-0.059, 5.355, 7.374], [-0.059, 8.924, 7.374], [-1.828, 7.139, 8.092], [-1.828, 10.708, 8.092], [-5.396, 10.708, 8.092], [1.741, 3.57, 8.092], [-1.828, 3.57, 8.092], [-1.78, 8.923, 9.068], [-5.349, 8.923, 9.068], [-5.349, 12.492, 9.068], [1.788, 5.355, 9.068], [-1.78, 5.355, 9.068], [-3.569, 8.922, 10.091], [-3.569, 12.49, 10.091], [-0.0, 1.784, 10.091], [-0.0, 5.353, 10.091], [-3.569, 5.353, 10.091], [-1.773, 7.138, 10.741], [-1.775, 10.708, 10.737], [-5.344, 10.705, 10.74], [1.794, 3.568, 10.738], [-1.776, 3.568, 10.736], [-3.571, 7.146, 11.679], [-3.571, 10.709, 11.68], [-7.141, 10.708, 11.682], [-0.003, 3.57, 11.676], [0.0, 7.141, 11.684], [-3.404, 8.927, 12.694], [-3.418, 12.49, 12.697], [0.145, 1.787, 12.692], [0.152, 5.349, 12.693], [0.157, 8.93, 12.694], [-1.539, 7.14, 13.451], [-1.551, 10.716, 13.448], [-5.13, 10.707, 13.449], [2.017, 3.566, 13.449], [-1.575, 3.572, 13.443], [-1.509, 8.929, 14.328], [-5.087, 8.927, 14.34], [2.059, 1.784, 14.336], [2.048, 5.355, 14.326], [-1.517, 5.355, 14.331], [-3.307, 8.927, 15.299], [-3.312, 12.488, 15.321], [0.251, 1.807, 15.298], [0.257, 5.328, 15.307], [0.254, 8.956, 15.314], [-1.97, 4.077, 17.771], [0.789, 4.873, 17.688], [0.009, 2.085, 17.675], [-3.957, 6.059, 17.687], [-1.181, 6.865, 17.776], [-5.946, 8.044, 17.721], [-3.178, 8.833, 17.676], [-4.353, 13.6, 17.739], [-5.143, 10.823, 17.769], [-0.82, 5.24, 20.128], [-1.619, 2.45, 20.084], [1.144, 3.253, 20.069], [-2.821, 7.224, 20.092], [-3.6, 4.455, 20.134], [-4.789, 9.198, 20.104], [-2.022, 9.988, 20.062], [-6.777, 11.192, 20.117], [-3.995, 11.984, 20.134], [0.329, 6.397, 22.498], [-0.464, 3.622, 22.498], [-1.257, 0.846, 22.498], [-1.654, 8.38, 22.498], [-2.447, 5.604, 22.498], [-3.636, 10.362, 22.498], [-4.429, 7.587, 22.498], [-5.619, 12.345, 22.498], [-6.412, 9.569, 22.498], [-2.05, 4.018, 24.851], [0.726, 4.811, 24.851], [-0.068, 2.036, 24.851], [-4.033, 6.001, 24.851], [-1.257, 6.794, 24.851], [-6.015, 7.983, 24.851], [-3.24, 8.776, 24.851], [-4.429, 13.534, 24.851], [-5.222, 10.759, 24.851]]}, "structure_relaxed_by_DFT": {"cell_angstrom": [[3.569, 3.569, 0.0], [-7.137, 10.706, 0.0], [0.0, 0.0, 30.351]], "elements": ["O", "O", "O", "O", "O", "Hf", "Hf", "Hf", "Hf", "Hf", "O", "O", "O", "O", "O", "O", "O", "O", "O", "O", "Hf", "Hf", "Hf", "Hf", "Hf", "O", "O", "O", "O", "O", "O", "O", "O", "O", "O", "Hf", "Hf", "Hf", "Hf", "Hf", "O", "O", "O", "O", "O", "O", "O", "O", "O", "O", "Hf", "Hf", "Hf", "Hf", "Hf", "O", "O", "O", "O", "O", "Ag", "Ag", "Ag", "Ag", "Ag", "Ag", "Ag", "Ag", "Ag", "Ag", "Ag", "Ag", "Ag", "Ag", "Ag", "Ag", "Ag", "Ag", "Ag", "Ag", "Ag", "Ag", "Ag", "Ag", "Ag", "Ag", "Ag", "Ag", "Ag", "Ag", "Ag", "Ag", "Ag", "Ag", "Ag", "Ag"], "positions_angstrom": [[-1.844, 7.14, 5.5], [-1.844, 10.708, 5.5], [-5.413, 10.708, 5.5], [1.724, 3.571, 5.5], [-1.844, 3.571, 5.5], [-3.631, 7.139, 6.44], [-3.631, 10.708, 6.44], [3.506, 3.571, 6.44], [-0.062, 3.571, 6.44], [-0.062, 7.139, 6.44], [-3.628, 8.924, 7.374], [-3.628, 12.492, 7.374], [-0.059, 1.786, 7.374], [-0.059, 5.355, 7.374], [-0.059, 8.924, 7.374], [-1.828, 7.139, 8.092], [-1.828, 10.708, 8.092], [-5.396, 10.708, 8.092], [1.741, 3.57, 8.092], [-1.828, 3.57, 8.092], [-1.78, 8.923, 9.068], [-5.349, 8.923, 9.068], [-5.349, 12.492, 9.068], [1.788, 5.355, 9.068], [-1.78, 5.355, 9.068], [-3.569, 8.922, 10.091], [-3.569, 12.49, 10.091], [0.0, 1.784, 10.091], [0.0, 5.353, 10.091], [-3.569, 5.353, 10.091], [-1.773, 7.132, 10.721], [-1.774, 10.71, 10.715], [-5.34, 10.709, 10.722], [1.794, 3.564, 10.717], [-1.772, 3.577, 10.719], [-3.573, 7.142, 11.7], [-3.568, 10.717, 11.704], [-7.142, 10.707, 11.698], [-0.001, 3.58, 11.704], [-0.001, 7.141, 11.701], [-3.43, 8.929, 12.66], [-3.416, 12.498, 12.676], [0.083, 1.786, 12.653], [0.18, 5.364, 12.674], [0.094, 8.923, 12.662], [-1.586, 7.121, 13.427], [-1.582, 10.717, 13.42], [-5.146, 10.727, 13.426], [1.98, 3.547, 13.424], [-1.576, 3.606, 13.425], [-1.537, 8.924, 14.327], [-5.111, 8.933, 14.338], [2.043, 1.788, 14.379], [2.024, 5.36, 14.305], [-1.533, 5.362, 14.387], [-3.33, 8.927, 15.244], [-3.316, 12.493, 15.286], [0.221, 1.796, 15.241], [0.258, 5.353, 15.27], [0.224, 8.938, 15.267], [-1.994, 4.098, 17.73], [0.77, 4.892, 17.667], [-0.014, 2.115, 17.663], [-3.981, 6.082, 17.669], [-1.21, 6.879, 17.738], [-5.966, 8.061, 17.689], [-3.194, 8.855, 17.667], [-4.384, 13.62, 17.71], [-5.172, 10.84, 17.744], [-0.829, 5.251, 20.073], [-1.627, 2.465, 20.039], [1.14, 3.265, 20.036], [-2.825, 7.232, 20.054], [-3.607, 4.46, 20.078], [-4.798, 9.21, 20.056], [-2.026, 10.002, 20.026], [-6.784, 11.198, 20.07], [-4.0, 11.993, 20.079], [0.344, 6.379, 22.417], [-0.449, 3.603, 22.417], [-1.242, 0.828, 22.417], [-1.638, 8.361, 22.417], [-2.431, 5.586, 22.417], [-3.621, 10.344, 22.417], [-4.414, 7.568, 22.417], [-5.603, 12.326, 22.417], [-6.396, 9.551, 22.417], [-2.035, 4.0, 24.77], [0.741, 4.793, 24.77], [-0.052, 2.017, 24.77], [-4.017, 5.982, 24.77], [-1.242, 6.775, 24.77], [-6.0, 7.965, 24.77], [-3.224, 8.758, 24.77], [-4.414, 13.516, 24.77], [-5.207, 10.74, 24.77]]}, "run_times": ["search of a film's placings with PET-MAD (96 atoms): 79 s on 16 vCPUs (AMD EPYC).", "r²SCAN+rVV10 relaxation of a slab, 5 runs (36 to 96 atoms): 45 to 244 s each on 16 vCPUs (AMD EPYC).", "r²SCAN+rVV10 levels of a slab (96 atoms): 64 s on 16 vCPUs (AMD EPYC)."]}